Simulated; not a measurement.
{"formula": "Ag2CdSiSe2S2", "space_group": "C2", "property": "point defect", "of": {"defect": "Cd vacancy"}, "method": {"name": "DD-RSH-CAM supercell at one k-point, with the atoms held where r²SCAN left them after a search in PBEsol, and corrected for its size", "program": "VASP 6.6.1, with our DFT code for the band gap and the permittivities, and pydefect 0.10.1 for the correction"}, "notes": ["Charges from +2 to −2 were calculated, in a supercell of 48 atoms whose images lie 10.8 Å apart. There, at one mean-value k-point, away from Γ, VASP relaxed 31 defect structures with PBEsol, and then, with r²SCAN, the best at each charge that the defect held. A relaxation stops, often at its first step in the second functional, once it is predicted to gain under 4 meV more in the first or 8 meV in the second, and that gain is counted. One that runs out of steps may have up to 50 meV left. The size correction (after Kumagai and Oba) uses a static permittivity of 8.7 to 10.2 by axis.", "The remaining notes are on the crystal's structure and ground state.", "r²SCAN puts Cu's and Ag's filled d levels too high, so such a compound's gap is typically 0.6 to 1.1 eV too narrow, and can close."], "caution": "Some of these results are doubtful; see the notes after them.", "values": {"host_band_gap_eV": 2.15, "stable_charges": [2, 0, -2], "further_charges_may_be_stable": true, "transition_levels": [{"charges": "+2/0", "above_valence_band_eV": 0.22, "below_conduction_band_eV": 1.93}, {"charges": "0/-2", "above_valence_band_eV": 0.82, "below_conduction_band_eV": 1.34}]}, "structure": {"cell": {"a": 13.061, "b": 5.675, "c": 5.685, "beta": 115.06}, "sites": [["Ag", "4c", 0.2498, 0, 0.2875], ["Cd", "2a", 0, 0.5184, 0], ["Si", "2b", 0, 0.0255, 0.5], ["Se", "4c", 0.1207, 0.7959, 0.8344], ["S", "4c", 0.1065, 0.2337, 0.3819]], "relaxed_in": "r²SCAN", "starting_structure": "a calculated one from the Open Quantum Materials Database"}, "ground_state": {"method": "r²SCAN", "program": "our DFT code", "energy_above_hull_meV_per_atom": 33, "magnetic_order": "none"}, "notes_on_the_results": {"notes": ["VASP then ran DD-RSH-CAM on five of the defect's structures and on the perfect cell, with the atoms held. Those are the states that were stable in r²SCAN or might become so, and the hybrid hasn't tested any other charge. The valence-band top is the perfect cell's highest level, moved by r²SCAN's step from its k-point to the true top, and the gap of 2.2 eV is DD-RSH-CAM's by our DFT code. DD-RSH-CAM's share of exact exchange falls from 100% at short range to 15% at long range, which is the inverse of the crystal's electronic permittivity, and is half way between at 0.4 Å.", "As the Fermi level rises through the gap, the defect's charge goes from +2 to 0, then −2. (+2/0) lies 0.22 eV above the valence-band top and 1.93 eV below the conduction-band bottom. It takes more than one electron at once, but there the charge +1 lies 0.06 eV higher, so near that a negative U isn't shown. (0/−2) lies 0.82 eV above the valence-band top and 1.34 eV below the conduction-band bottom. It takes more than one electron at once, but there the charge −1 lies 0.09 eV higher, so near that a negative U isn't shown.", "Counting from the valence-band top, the study from r²SCAN's energies, in HSE06's gap of 1.7 eV, has (0/−2) at 0.52 eV. That puts (0/−2) 1.20 eV below HSE06's conduction-band bottom.", "At a charge of −2, its 2 nearest S (at first 2.59 Å away) move about 0.1 Å inwards, and its 2 nearest Se (at first 2.67 Å away) move about 0.2 Å inwards. At a charge of 0, one Se atom nearby moves 1.0 Å towards the site, and then has 1 Si at 2.41 Å, 1 Se at 2.43 Å and 1 Ag at 2.70 Å, while one other Se atom moves 1.0 Å towards the site. At a charge of +2, one Se atom nearby moves 3.4 Å, into the empty site, and then has 2 S at 2.25 to 2.66 Å and 1 Se at 2.56 Å.", "At a charge of 0 or above, the vacancy's holes can bond the anions around it in many ways. So further starting structures brought those anions together, or moved one towards the empty site. The most promising new structures, if any, were also relaxed in r²SCAN, and count where it finds them clearly lower. A still lower one isn't ruled out. That near the valence-band top, and at so high a charge, (+2/0) may not lie in the gap at all, given the error of the correction for the cell's size.", "At a charge of +2 it has in effect become Se on Cd's site beside a vacancy of Se. No barrier to that change was calculated, so a plain vacancy may persist, with other levels. Only the nearest neighbours are listed, so longer bonds may be left out."], "on_the_method": {"known_error": "This sort of defect wasn't checked systematically, but donors' levels deeper than 0.1 eV were 0.4 eV from measured ones on average, and anion vacancies' 0.2 eV."}}, "run_times": {"this_property": ["Our DFT code, r²SCAN DFPT permittivity and Born charges with their ground state (8 atoms, 128 k-points, further k-points of its own for the field's response): 66 s on 16 vCPUs (AMD EPYC).", "Our DFT code, RPA@r²SCAN dielectric matrix at one q-point with its ground state (8 atoms, 4 k-points, 796 empty bands, 150 eV screening cutoff): 19 s on 16 vCPUs (AMD EPYC).", "Our DFT code, DD-RSH-CAM single point (8 atoms, 75 k-points): 98 s on 16 vCPUs (AMD EPYC).", "Our DFT code, DD-RSH-CAM's screened stand-in single point with band energies (8 atoms, 75 k-points, bands at 2 k-points): 2.8 min on 16 vCPUs (AMD EPYC).", "Our DFT code, r²SCAN single point (8 atoms, 48 k-points): 9 s on 4 vCPUs (Intel Xeon 6975P-C).", "Our DFT code, HSE06 single point with band energies (8 atoms, 75 k-points, bands at 2 k-points): 75 s on 16 vCPUs (AMD EPYC).", "Our DFT code, r²SCAN single point with band energies (8 atoms, 5×5×5 k-mesh, bands at 4 k-points): 21 s on 4 vCPUs (AMD EPYC).", "Our DFT code, r²SCAN DFPT Γ-point phonons, permittivity and Born charges with their ground state (8 atoms, 128 k-points, further k-points of its own for the field's response): 4.7 min on 16 vCPUs (Intel Xeon).", "pydefect, finite-size charge corrections, 32 runs: 2 to 3 s each on 4 vCPUs (AMD EPYC), summing to 85 s.", "Its runs, timed or not, include those on the perfect crystal, and the semilocal search for the defect's structures."]}}